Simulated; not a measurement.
{"formula": "Ag2GeS3", "space_group": "Cmc2_1", "property": "orbital make-up of the electronic states", "method": {"name": "r²SCAN, with Löwdin's projections of the states", "program": "our DFT code", "known_error": "In our tests on 61 crystals, our DFT code and VASP agreed within 0.05 eV on a centre and 1 point on a share nine times in ten, but another choice of orbitals often changes a share by 10 to 60% of itself, and typically moves a centre by 0.1 eV, or by 0.3 for an early metal's d and 0.7 for a metal's p."}, "notes": ["Our DFT code projects the states on free atoms' orbitals, made orthogonal by Löwdin's method, and our own script averages over energy, so counts and shares are approximate.", "A shell's centre is the mean energy of the middle 80% of its filled states, over all its element's atoms, and its marks are the means around their 10% and 90% points. Its count includes its share of the bonds, so a formally empty shell has one too.", "Energies are from the valence-band top, and states are counted down to −12 eV, or −17 for Ge 4s, Ge 4p and S 3p. A shell may have gaps between its marks, so its centre is a mean and needn't be a level. Weight in a distant band can pull a mark far out, and the centre too.", "The shares of the highest filled and the lowest empty state are means over any states that are degenerate with them. Those within 0.3 eV can differ, since a flatter band nearby can outweigh that state.", "The remaining notes are on the crystal's structure and ground state.", "r²SCAN puts Cu's and Ag's filled d levels too high, so such a compound's gap is typically 0.6 to 1.1 eV too narrow, and can close."], "caution": "Some of these results are doubtful; see the notes after them.", "values": {"filled_shells": {"Ag 4d": {"electrons_per_atom": 9.8, "centre_eV": -3.11, "lower_mark_eV": -4.4, "upper_mark_eV": -1.3}, "Ge 4s": {"electrons_per_atom": 1.2, "centre_eV": -10.62, "lower_mark_eV": -15.0, "upper_mark_eV": -6.2}, "Ge 4p": {"electrons_per_atom": 2.2, "centre_eV": null, "lower_mark_eV": null, "upper_mark_eV": -2.1}, "S 3p": {"electrons_per_atom": 4.7, "centre_eV": -3.31, "lower_mark_eV": -6.1, "upper_mark_eV": -0.7}}, "shares_within_0.3_eV_of_the_valence_band_top_percent": {"S 3p": 64, "Ag 4d": 31, "Ge 4p": 1, "the rest": 3}, "shares_within_0.3_eV_of_the_conduction_band_bottom_percent": {"S 3p": 27, "Ge 4s": 20, "Ge 4p": 4, "Ag 4d": 2, "the rest": 47}, "shares_of_the_highest_filled_state_percent": {"S 3p": 66, "Ag 4d": 31, "Ge 4p": 1, "the rest": 2}, "shares_of_the_lowest_empty_state_percent": {"Ge 4s": 20, "S 3p": 19, "Ge 4p": 3, "Ag 4d": 1, "the rest": 57}}, "structure": {"cell": {"a": 11.823, "b": 7.039, "c": 6.45}, "sites": [["Ag", "8b", 0.1553, 0.1472, 0], ["Ge", "4a", 0, 0.3411, 0.4718], ["S", "4a", 0, 0.3587, 0.8354], ["S", "8b", 0.1563, 0.196, 0.389]], "relaxed_in": "r²SCAN", "starting_structure": "a calculated one from the Materials Project"}, "ground_state": {"method": "r²SCAN", "program": "our DFT code", "energy_above_hull_meV_per_atom": 0, "magnetic_order": "none"}, "notes_on_the_results": {"notes": ["Part of Ge 4p lies far down, among the s bands, which pull its lower mark down to −13.5 eV, and can pull its centre too, which comes out at −6.82 eV, so neither is given as a value.", "The rest of the states lies in shells that aren't named, such as most elements' outer s, or in no orbital, as between the atoms. At the conduction-band bottom it is so large that the named shells are a poor description. Most metals' empty p shells aren't projected on, so their neighbours' counts and shares take in part of that weight."]}, "run_times": {"this_property": ["Our DFT code, r²SCAN single point with density of states (12 atoms, 5×5×5 k-mesh, 9×9×9 k-mesh for the density of states): 43 s on 16 vCPUs (AMD EPYC)."]}}